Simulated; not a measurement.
{"formula": "PdAu14Sb", "space_group": "Amm2", "property": "electric field gradients and quadrupole couplings", "method": {"name": "r²SCAN", "program": "dft", "known_error": "In our tests on 74 crystals, 83 quadrupole couplings of various elements lay typically 10% from the measured ones, and within 25% four times in five, though small ones can be far off."}, "notes": ["Spin–orbit coupling is left out, which can move the gradients at and beside Au and Sb. In our tests it moved some heavy elements' by next to nothing, and Bi's in Bi₂Se₃ by over half."], "caution": "Some of these results are doubtful; see the notes after them.", "values": {"sites": null}, "structure": {"cell": {"a": 9.7, "b": 5.732, "c": 10.216}, "sites": [["Pd", "2a", 0, 0, 0], ["Au", "2b", 0.5, 0, 0.1667], ["Au", "2b", 0.5, 0, 0.6684], ["Au", "4c", 0.2463, 0, 0.8337], ["Au", "4c", 0.2547, 0, 0.331], ["Au", "4d", 0, 0.2482, 0.2494], ["Au", "4e", 0.5, 0.2489, 0.917], ["Au", "8f", 0.2522, 0.2481, 0.0827], ["Sb", "2a", 0, 0, 0.4997]], "relaxed_in": "r²SCAN", "starting_structure": "a calculated one from the Alexandria database"}, "ground_state": {"method": "r²SCAN", "program": "dft", "energy_above_hull_meV_per_atom": 52, "magnetic_order": "none"}, "notes_on_the_results": {"notes": ["The gradients are for atoms at rest. Vzz is the tensor's principal value of largest size, in 10²¹ V/m², and η its asymmetry. C_Q is the size of eQVzz/h, for ¹⁹⁷Au, which has spin 3/2 and Q = +547 mb (Stone, IAEA, INDC(NDS)-0833, 2021). A site's number counts its element's sites in the structure's order. None is given as a value, since a gradient at Au didn't settle.", "The gradient at Au1 didn't settle, since its Vzz of about −0.51 changes by 0.91 on a coarser mesh of k-points.", "The gradient at Au2 didn't settle, since its Vzz of about +1.87 changes by 0.75 on a coarser mesh of k-points.", "The gradient at Au3 didn't settle, since its Vzz of about +0.46 changes by 0.65 on a coarser mesh of k-points.", "At Au4, Vzz = +6.05 along its bonds to Au and Sb and η = 0.27, so ¹⁹⁷Au has C_Q = 80.1 MHz and its NQR line at 40.5 MHz. A coarser mesh of k-points changes it by 13%.", "At Au5, Vzz = −10.4 at 30° to its shortest bond (to Au) and η = 0.90, so ¹⁹⁷Au has C_Q = 138 MHz and its NQR line at 77.9 MHz.", "The gradient at Au6 didn't settle, since its Vzz of about −1.05 changes by 0.85 on a coarser mesh of k-points.", "At Au7, Vzz = +5.32 towards a neighbouring Sb and η = 0.76, so ¹⁹⁷Au has C_Q = 70.4 MHz and its NQR line at 38.4 MHz. A coarser mesh of k-points changes it by 13%.", "By Löwdin's projections, Au4's d orbitals hold 9.77 electrons, and dxy + dx²−y² − (dxz + dyz)/2 − dz² is +0.01, with z along the axis of Vzz; Au5's d orbitals hold 9.75 electrons, and dxy + dx²−y² − (dxz + dyz)/2 − dz² is −0.02, with z along the axis of Vzz; Au7's d orbitals hold 9.76 electrons, and dxy + dx²−y² − (dxz + dyz)/2 − dz² is +0.02, with z along the axis of Vzz. These counts move charge from anions to cations, so they compare only between sites with like neighbours, and to about 0.03 electron. A positive imbalance makes Vzz more positive, but uneven p orbitals, which aren't counted, often outweigh it.", "Vzz at other sites: Pd +5.68, Sb −10.4.", "At another element's site that isn't called unsure, a coarser mesh of k-points may change the gradient by up to a quarter, or by 0.04 × 10²¹ V/m² where it is small."]}, "run_times": {"this_property": ["r²SCAN single point with electric field gradients, 2 runs (16 atoms, 800 eV cutoff): 69 s (320 k-points) and 2.2 min (847 k-points) on 16 vCPUs (Intel Xeon).", "r²SCAN single point (16 atoms, 768 k-points): 1.9 min on 16 vCPUs (Intel Xeon).", "Together these used 85 vCPU-minutes."]}}